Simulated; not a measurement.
{"material": "amorphous SiO₂/largely crystalline HfO₂ with an oxide layer of 75% Th and 25% Mg", "family": "dipole layers between amorphous silica and largely crystalline hafnia", "design": {"dopant": "Th", "codopant": "Mg", "share": 25}, "added_cations_1e14_per_cm2": {"Mg": 1.81, "Th": 5.44}, "method": "Learned potentials made this structure. NEP89 quenched the two films, and PET-MAD relaxed them, and then, with every mass set to 25 u, melted the middle of the stack at 5000 K, held it at 3200 K for 4.5 ps, cooled it to 1400 K in 9 ps and then to 100 K, and relaxed it. r²SCAN at 500 eV (PAW, Γ point, dipole correction) then relaxed it for up to 12 steps, towards 0.12 eV/Å. Atoms tagged 0 stayed where the potentials put them, and those tagged 2 moved as one body. The undoped stacks' and crystalline oxides' values were calculated beforehand in the DFT code, with the same PAW files. A threshold shift is the vacuum step of a blank, which is the same stack with a layer of HfO₂, less this stack's.", "check_against_measurements": "This method missed its check: for six elements, differences between mean shifts were 0.32 V off, where 0.25 was allowed and predicting no change gives 0.44. That supports a large change's direction, and not its size. The other quantities are unchecked. No measured shift was compared for Th.", "limits": "There is no silicon channel, gate metal or fixed charge, and the layer was put at the interface by hand. The potentials have no explicit long-range electrostatics. PET-MAD's energies favour large dipoles more than r²SCAN's do, so it probably exaggerates differences between layers. The slab's free faces can set its gap. The melt's height is fixed by an assumed volume for each oxide, which the added thickness mostly repeats.", "note": "This is one small glass. Its step scatters from glass to glass by 0.6 to 1.2 V, depending on the layer, so only the mean of many is a prediction. A state's shares are as the DFT code divides it among the atoms, and another division would give other shares.", "zero_of_the_shifts": "The blank only adds HfO₂ to HfO₂, which should shift nothing, yet its vacuum step lies 0.26 ± 0.05 V from that of the stack with no layer, for an unknown cause. So the zero of these shifts is unsure by about that much, and those from the blank were mostly more negative than the measured ones.", "threshold_shift_of_all_cells_V": {"mean": -0.426, "standard_error": 0.066, "cells": 126, "mean_from_the_stack_with_no_layer": -0.151}, "r2SCAN": {"vacuum_step_hafnia_less_silica_eV": -1.943, "slab_gap_eV": 3.918, "highest_filled_state_shares": {"Si": 0.04, "O": 0.94, "Hf": 0.0, "Th": 0.0, "Mg": 0.02}, "lowest_empty_state_shares": {"Si": 0.0, "O": 0.41, "Hf": 0.37, "Th": 0.21, "Mg": 0.0}, "threshold_shift_V": -0.362, "largest_force_left_eV_per_angstrom": 0.117, "dopants": {"Mg": {"effective_coordination_number": 3.79, "oxygen_bond_angstrom": 1.99, "share_of_its_oxygens_on_Si": 0.83, "share_of_its_oxygens_on_Hf": 0.0}, "Th": {"effective_coordination_number": 5.68, "oxygen_bond_angstrom": 2.364, "share_of_its_oxygens_on_Si": 0.33, "share_of_its_oxygens_on_Hf": 0.7}}, "Si_O_Si_bridges": 41, "oxygens_on_one_Si": 14, "O_O_bonds": 0}, "structure_from_the_learned_potentials": {"cell_angstrom": [10.5, 10.5, 29.0], "elements": "Si O Si Si Si O O Si O O Si O O O O O Si O Si O O O O Si O Si Si O O O O Si O O O Si Si Si O O O Si Si Si Si O Si O O O O O O Si O O Si O O O O O O O O O Si O O Si O O Hf Hf O O O O Hf O Hf O O O O O O O Hf O O O O Hf Hf O O O Hf Hf O O Hf Hf O O O Hf O O O O O O O Hf Hf O Hf O O O O O O O O Hf O Hf O Hf Hf O O Hf O Hf O Hf O Hf Hf O O Th O O O Th O Th O O Th O Mg Mg O O Th O O O O Th", "tags": "0001010000011000011101010110001101000011101101101010110000110100111010112122212111221112112122221221222122112211222122111122111212112112212211111111111111111111111111", "positions_angstrom": [[4.517, 4.554, 6.028], [3.075, 4.313, 6.721], [4.161, 9.939, 6.045], [7.418, 9.055, 12.649], [8.043, 7.101, 6.11], [4.32, 0.766, 10.061], [4.951, 3.144, 5.371], [3.866, 0.668, 8.526], [1.1, 3.578, 8.388], [8.564, 9.489, 8.476], [5.426, 1.963, 6.388], [10.149, 9.504, 10.407], [8.593, 9.919, 13.469], [9.339, 2.092, 8.116], [1.422, 2.11, 6.28], [8.844, 5.83, 5.514], [1.598, 0.598, 6.861], [6.017, 9.639, 13.277], [3.204, 0.892, 11.234], [7.591, 9.416, 11.073], [9.036, 8.365, 6.172], [2.456, 2.338, 11.146], [6.899, 2.22, 6.954], [9.448, 5.481, 16.798], [2.257, 0.732, 8.339], [4.99, 5.67, 10.891], [8.718, 8.811, 9.986], [7.51, 6.721, 7.608], [4.508, 1.939, 7.742], [8.569, 0.456, 6.219], [1.357, 7.828, 11.43], [0.911, 9.388, 11.358], [5.689, 4.797, 7.134], [2.109, 2.031, 15.484], [2.621, 10.382, 5.825], [6.006, 6.187, 7.907], [9.541, 4.578, 6.229], [8.461, 1.982, 6.734], [3.87, 6.808, 11.29], [5.737, 6.072, 9.503], [8.694, 7.248, 10.242], [9.264, 9.726, 7.009], [2.905, 3.834, 11.592], [2.342, 6.618, 11.834], [1.624, 3.633, 6.835], [2.194, 10.202, 10.873], [9.777, 0.548, 13.231], [5.227, 0.574, 5.573], [6.069, 5.469, 12.072], [0.638, 4.596, 5.97], [9.358, 1.713, 12.202], [5.017, 7.252, 7.186], [0.3, 3.726, 12.983], [5.324, 0.626, 13.444], [9.304, 4.631, 7.863], [4.519, 5.859, 5.036], [5.155, 7.275, 5.559], [0.322, 10.137, 7.054], [2.274, 7.048, 18.621], [6.29, 1.795, 13.046], [6.736, 7.377, 5.176], [1.9, 5.132, 11.316], [4.384, 8.617, 5.138], [4.37, 9.854, 7.684], [4.247, 4.221, 10.737], [9.907, 3.497, 10.34], [9.631, 3.321, 11.936], [8.979, 3.137, 5.713], [0.54, 10.134, 12.772], [10.008, 3.449, 8.748], [7.82, 5.353, 16.775], [8.354, 4.255, 12.24], [3.682, 2.956, 22.443], [5.478, 6.901, 19.81], [8.925, 1.545, 21.958], [3.684, 1.583, 23.918], [1.934, 4.074, 22.141], [1.575, 9.832, 18.618], [0.183, 2.959, 22.439], [7.076, 2.714, 20.338], [9.021, 2.164, 19.793], [7.341, 0.142, 16.085], [5.43, 1.545, 21.957], [3.68, 6.843, 23.888], [2.097, 6.403, 16.095], [2.206, 4.322, 18.097], [10.35, 7.997, 20.24], [1.937, 9.33, 22.129], [5.449, 3.798, 19.524], [3.644, 2.823, 20.305], [7.182, 4.404, 23.962], [0.142, 3.404, 20.322], [3.679, 4.401, 23.964], [0.185, 8.214, 22.41], [5.43, 5.552, 23.527], [8.931, 4.071, 22.147], [6.994, 7.978, 15.965], [3.688, 9.64, 23.948], [8.935, 0.289, 23.535], [1.512, 0.301, 16.523], [5.43, 4.071, 22.151], [0.184, 4.404, 23.956], [7.185, 8.21, 22.414], [2.574, 7.915, 15.05], [0.181, 6.843, 23.881], [5.428, 6.798, 21.935], [8.818, 8.242, 18.162], [8.662, 6.866, 19.642], [5.439, 9.328, 22.132], [1.934, 6.803, 21.931], [1.023, 9.221, 15.319], [8.671, 2.59, 17.916], [7.179, 1.586, 23.919], [0.186, 9.641, 23.948], [0.184, 1.585, 23.908], [9.936, 9.705, 19.1], [3.686, 8.211, 22.411], [7.179, 6.844, 23.89], [5.942, 0.534, 19.662], [3.257, 9.486, 16.558], [4.101, 5.363, 19.757], [0.168, 0.906, 19.937], [8.926, 6.8, 21.932], [7.189, 9.64, 23.953], [6.934, 5.466, 19.682], [8.056, 0.273, 19.523], [3.808, 4.601, 15.652], [1.934, 5.552, 23.52], [2.648, 1.548, 17.863], [7.18, 2.957, 22.444], [3.838, 0.069, 19.939], [5.591, 9.42, 16.157], [8.932, 5.551, 23.522], [4.824, 7.26, 17.874], [7.116, 8.071, 20.281], [5.437, 0.289, 23.536], [1.938, 1.547, 21.956], [2.284, 1.267, 19.815], [8.934, 9.328, 22.13], [1.938, 0.289, 23.533], [3.935, 8.086, 20.366], [3.362, 8.882, 18.623], [3.477, 5.695, 17.472], [5.498, 1.975, 18.428], [4.908, 0.636, 15.073], [1.458, 5.345, 19.841], [3.195, 3.811, 13.176], [5.447, 9.75, 18.165], [4.582, 7.772, 15.13], [9.065, 8.895, 15.799], [10.088, 0.028, 17.206], [1.579, 4.338, 14.64], [9.811, 6.789, 15.911], [6.712, 3.813, 14.854], [4.157, 2.49, 16.431], [10.063, 4.154, 16.04], [6.576, 3.647, 12.806], [7.954, 6.178, 11.671], [9.858, 5.634, 18.433], [5.199, 4.38, 17.604], [6.193, 5.895, 15.423], [2.26, 6.647, 13.474], [7.652, 7.535, 13.129], [9.927, 1.152, 14.738], [3.89, 0.631, 12.668], [8.305, 2.31, 15.872]]}, "structure_after_r2SCAN": {"cell_angstrom": [10.5, 10.5, 29.0], "elements": "Si O Si Si Si O O Si O O Si O O O O O Si O Si O O O O Si O Si Si O O O O Si O O O Si Si Si O O O Si Si Si Si O Si O O O O O O Si O O Si O O O O O O O O O Si O O Si O O Hf Hf O O O O Hf O Hf O O O O O O O Hf O O O O Hf Hf O O O Hf Hf O O Hf Hf O O O Hf O O O O O O O Hf Hf O Hf O O O O O O O O Hf O Hf O Hf Hf O O Hf O Hf O Hf O Hf Hf O O Th O O O Th O Th O O Th O Mg Mg O O Th O O O O Th", "tags": "0001010000011000011101010110001101000011101101101010110000110100111010112122212111221112112122221221222122112211222122111122111212112112212211111111111111111111111111", "positions_angstrom": [[4.517, 4.554, 6.028], [3.075, 4.313, 6.721], [4.161, 9.939, 6.045], [7.324, 9.113, 12.538], [8.043, 7.101, 6.11], [4.283, 0.773, 10.072], [4.951, 3.144, 5.371], [3.866, 0.668, 8.526], [1.1, 3.578, 8.388], [8.564, 9.489, 8.476], [5.426, 1.963, 6.388], [10.034, 9.587, 10.43], [8.538, 9.958, 13.287], [9.339, 2.092, 8.116], [1.422, 2.11, 6.28], [8.844, 5.83, 5.514], [1.598, 0.598, 6.861], [5.954, 9.725, 13.181], [3.133, 0.931, 11.206], [7.457, 9.38, 10.952], [9.036, 8.365, 6.172], [2.45, 2.412, 11.127], [6.899, 2.22, 6.954], [9.648, 5.926, 16.524], [2.257, 0.732, 8.339], [4.954, 5.728, 10.823], [8.674, 8.812, 9.956], [7.51, 6.721, 7.608], [4.508, 1.939, 7.742], [8.569, 0.456, 6.219], [1.312, 7.878, 11.25], [0.851, 9.435, 11.286], [5.689, 4.797, 7.134], [2.301, 2.495, 15.334], [2.621, 10.382, 5.825], [6.006, 6.187, 7.907], [9.541, 4.578, 6.229], [8.461, 1.982, 6.734], [3.865, 6.914, 11.113], [5.837, 6.098, 9.515], [8.73, 7.254, 10.215], [9.264, 9.726, 7.009], [2.952, 3.9, 11.54], [2.368, 6.768, 11.744], [1.624, 3.633, 6.835], [2.092, 10.291, 10.791], [9.71, 0.613, 13.048], [5.227, 0.574, 5.573], [5.965, 5.513, 12.077], [0.638, 4.596, 5.97], [9.322, 1.776, 12.018], [5.017, 7.252, 7.186], [0.247, 3.78, 13.0], [5.257, 0.725, 13.27], [9.304, 4.631, 7.863], [4.519, 5.859, 5.036], [5.155, 7.275, 5.559], [0.322, 10.137, 7.054], [2.601, 7.623, 18.406], [6.078, 1.848, 12.557], [6.736, 7.377, 5.176], [1.917, 5.216, 11.442], [4.384, 8.617, 5.138], [4.37, 9.854, 7.684], [4.184, 4.322, 10.554], [9.882, 3.631, 10.33], [9.611, 3.404, 11.92], [8.979, 3.137, 5.713], [0.489, 10.157, 12.717], [10.008, 3.449, 8.748], [8.08, 5.543, 16.19], [8.286, 4.292, 12.255], [4.007, 3.573, 22.265], [5.782, 7.537, 19.631], [9.25, 2.162, 21.78], [4.009, 2.2, 23.74], [2.26, 4.69, 21.963], [1.843, 10.388, 18.45], [0.508, 3.576, 22.261], [7.393, 3.371, 20.163], [9.338, 2.81, 19.622], [7.509, 0.558, 16.019], [5.756, 2.162, 21.779], [4.005, 7.46, 23.711], [2.22, 6.829, 15.947], [2.571, 4.924, 17.956], [10.667, 8.602, 20.057], [2.262, 9.947, 21.951], [5.803, 4.45, 19.255], [3.978, 3.452, 20.114], [7.508, 5.021, 23.784], [0.458, 4.062, 20.15], [4.004, 5.018, 23.786], [0.51, 8.83, 22.232], [5.756, 6.168, 23.349], [9.256, 4.688, 21.969], [7.212, 8.364, 15.719], [4.013, 10.256, 23.77], [9.26, 0.906, 23.357], [1.829, 0.792, 16.397], [5.755, 4.688, 21.974], [0.509, 5.021, 23.778], [7.51, 8.827, 22.236], [2.718, 8.313, 14.917], [0.507, 7.46, 23.703], [5.753, 7.415, 21.757], [9.124, 8.87, 18.0], [8.974, 7.469, 19.457], [5.765, 9.945, 21.954], [2.26, 7.42, 21.753], [1.248, 9.662, 15.291], [8.934, 3.175, 17.764], [7.505, 2.202, 23.741], [0.512, 10.258, 23.77], [0.509, 2.202, 23.731], [10.251, 10.348, 18.953], [4.012, 8.828, 22.233], [7.505, 7.461, 23.712], [6.236, 1.167, 19.478], [3.535, 9.859, 16.391], [4.463, 5.975, 19.567], [0.5, 1.566, 19.722], [9.252, 7.417, 21.754], [7.514, 10.257, 23.775], [7.236, 6.096, 19.417], [8.36, 0.91, 19.383], [3.972, 5.043, 15.426], [2.259, 6.168, 23.342], [3.069, 2.013, 17.651], [7.505, 3.574, 22.267], [4.14, 0.694, 19.819], [5.813, 9.766, 16.103], [9.257, 6.168, 23.344], [5.111, 7.94, 17.731], [7.446, 8.67, 20.11], [5.762, 0.906, 23.358], [2.263, 2.164, 21.778], [2.648, 1.942, 19.599], [9.26, 9.945, 21.952], [2.263, 0.906, 23.356], [4.22, 8.677, 20.21], [3.64, 9.474, 18.486], [3.798, 6.292, 17.198], [5.851, 2.593, 18.2], [5.07, 0.91, 14.906], [1.835, 5.958, 19.655], [3.42, 3.891, 13.075], [5.715, 10.345, 18.057], [4.719, 7.895, 15.127], [9.306, 9.425, 15.735], [10.372, 0.66, 17.055], [1.768, 4.643, 14.488], [9.952, 7.27, 15.673], [6.56, 3.742, 14.806], [4.595, 3.017, 16.124], [10.416, 4.607, 15.898], [6.457, 3.658, 12.742], [7.871, 6.154, 11.508], [9.954, 6.19, 18.153], [5.483, 4.998, 17.348], [6.454, 6.368, 14.895], [2.401, 6.987, 13.358], [7.46, 7.55, 12.99], [9.84, 1.236, 14.533], [3.739, 0.563, 12.666], [8.536, 2.762, 15.748]]}, "run_times": ["melt and quench of 2 cells with the learned potential PET-MAD, 64 runs (166 atoms): 3,061 to 6,061 s each on 4 vCPUs (AMD EPYC, Intel Xeon).", "r²SCAN relaxation, 127 runs (166 atoms): 162 to 914 s each on 16 vCPUs (AMD EPYC, Intel Xeon).", "HSE06 single point, 4 runs (166 atoms): 492 to 948 s each on 16 vCPUs (AMD EPYC, Intel Xeon)."]}